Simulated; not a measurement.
{"formula": "C6H8Cl2N2Pd", "space_group": "P2/c", "property": "band gap", "method": {"name": "HSE06, without phonons or spin–orbit coupling, but for the values that name the coupling", "program": "dft", "known_error": ""}, "notes": ["If this gap lies between the filled and the empty d levels of Pd, excitations within that shell can absorb light far below it.", "Coordinates of k are in the reciprocal axes of the conventional cell."], "structure": {"cell": {"a": 6.931, "b": 10.367, "c": 6.566, "beta": 116.03}, "sites": [["N", "4g", 0.215, 0.1457, 0.313], ["H", "4g", 0.1943, 0.4081, 0.8129], ["H", "4g", 0.2763, 0.1376, 0.1965], ["H", "4g", 0.34, 0.1366, 0.4712], ["H", "4g", 0.3947, 0.3833, 0.3791], ["Pd", "2e", 0, 0.0002, 0.25], ["C", "4g", 0.1098, 0.2697, 0.2854], ["C", "4g", 0.1106, 0.5006, 0.2867], ["C", "4g", 0.2221, 0.3851, 0.3231], ["Cl", "4g", 0.2707, 0.1528, 0.8419]], "relaxed_in": "r²SCAN+rVV10", "starting_structure": "a measured one from the Crystallography Open Database"}, "values": {"band_gap_eV": 3.0, "gap_type": "indirect", "valence_top_at": "Γ", "conduction_bottom_at": "zone-boundary point k = (0.5, 0, 0)", "least_direct_gap_eV": 3.1, "least_direct_gap_at": "zone-boundary point k = (0.5, 0, 0)", "band_gap_with_spin_orbit_eV": 2.99}, "ground_state": {"method": "r²SCAN+rVV10", "program": "dft", "energy_above_hull_meV_per_atom": 206, "band_gap_eV": 1.54, "magnetic_order": "none"}, "notes_on_the_results": {"notes": ["The gap with spin–orbit coupling is HSE06's, less the 0.01 eV that the coupling takes from the gap in r²SCAN on this structure."]}, "run_times": {"this_property": ["HSE06 single point with band energies (38 atoms, 24 k-points, bands at 4 k-points): 27 s on 16 vCPUs (AMD EPYC).", "r²SCAN single point (38 atoms, 24 k-points): 14 s on 4 vCPUs (AMD EPYC).", "r²SCAN single point (38 atoms, 96 k-points): 14 s on 16 vCPUs (AMD EPYC).", "r²SCAN single point with band energies, 3 runs (38 atoms, 24 k-points): from 8 s (bands at 11 k-points) to 13 s (bands at 69 k-points) on 16 vCPUs (AMD EPYC), summing to 32 s.", "r²SCAN+SOC single point with band energies (38 atoms, 24 k-points, with a search for the band edges over many further k-points): 38 s on 16 vCPUs (AMD EPYC).", "Together these used 31 vCPU-minutes.", "Of these, the runs added for a study of the band edges with spin–orbit coupling (methods run: r²SCAN, r²SCAN+SOC) used 23 vCPU-minutes.", "A calculation may also rest on runs that weren't added for it."]}}